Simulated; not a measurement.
{"formula": "KBF4", "space_group": "Pnma", "property": "Raman spectrum", "method": {"name": "harmonic modes at Γ, from force constants, Born charges and Raman tensors by perturbation theory in r²SCAN, with Placzek's formula for a powder's areas at 532 nm and 300 K, off resonance", "program": "Our DFT code, with our own scripts for the modes, their symmetries and their areas", "known_error": "In our tests on 40 insulators, half of 110 measured Raman lines were met within 1.4%, and nine in ten within 7%; the line of largest area was the one that is measured strongest in 8 of 10 crystals (whose spectra we took from memory), and no efficiency was set against a measured one."}, "notes": ["Strongest means of largest area. Widths aren't calculated, and a narrow line may stand taller.", "Only a few kinds of bond are examined in naming a mode's motion, so it may also stretch others.", "The remaining notes are on the crystal's structure and ground state.", "The gap of a halide in r²SCAN is typically 25 to 35% too narrow, by our tests."], "caution": "The crystal's structure or ground state is in some doubt; see the notes after the results.", "structure": {"cell": {"a": 8.577, "b": 5.389, "c": 6.964}, "sites": [["K", "4c", 0.1829, 0.25, 0.1594], ["B", "4c", 0.066, 0.25, 0.6886], ["F", "4c", 0.1878, 0.25, 0.5551], ["F", "4c", 0.4217, 0.25, 0.9029], ["F", "8d", 0.0789, 0.0381, 0.806]], "relaxed_in": "r²SCAN", "starting_structure": "a measured one from the Crystallography Open Database"}, "values": {"lines_allowed_by_symmetry": 36, "strongest_line_cm-1": 772, "strongest_line_percent_of_area": 56, "strongest_line_efficiency_1e-9_per_cm_per_sr": 10, "total_efficiency_1e-9_per_cm_per_sr": 19, "lines": [{"frequency_cm-1": 49, "symmetry": "B3g", "area_percent_of_strongest": null, "kinetic_energy_and_motion": "F 66%, K 33%; turns BF₄ groups"}, {"frequency_cm-1": 52, "symmetry": "Ag", "area_percent_of_strongest": 3, "kinetic_energy_and_motion": "F 91%"}, {"frequency_cm-1": 64, "symmetry": "B1g", "area_percent_of_strongest": "<1", "kinetic_energy_and_motion": "F 55%, K 41%"}, {"frequency_cm-1": 74, "symmetry": "Ag", "area_percent_of_strongest": 6, "kinetic_energy_and_motion": "K 50%, F 46%"}, {"frequency_cm-1": 81, "symmetry": "B2g", "area_percent_of_strongest": "<1", "kinetic_energy_and_motion": "F 63%, K 28%; shifts BF₄ groups"}, {"frequency_cm-1": 83, "symmetry": "B1g", "area_percent_of_strongest": "<1", "kinetic_energy_and_motion": "F 96%; turns BF₄ groups"}, {"frequency_cm-1": 85, "symmetry": "B2g", "area_percent_of_strongest": "<1", "kinetic_energy_and_motion": "F 90%; turns BF₄ groups"}, {"frequency_cm-1": 97, "symmetry": "B3g", "area_percent_of_strongest": "<1", "kinetic_energy_and_motion": "F 85%; turns BF₄ groups"}, {"frequency_cm-1": 97, "symmetry": "Ag", "area_percent_of_strongest": 2, "kinetic_energy_and_motion": "F 63%, K 30%"}, {"frequency_cm-1": 102, "symmetry": "B3g", "area_percent_of_strongest": "<1", "kinetic_energy_and_motion": "F 83%; shifts BF₄ groups"}, {"frequency_cm-1": 112, "symmetry": "B1g", "area_percent_of_strongest": "<1", "kinetic_energy_and_motion": "F 95%; turns BF₄ groups"}, {"frequency_cm-1": 120, "symmetry": "B3g", "area_percent_of_strongest": 1, "kinetic_energy_and_motion": "F 54%, K 46%"}, {"frequency_cm-1": 123, "symmetry": "Ag", "area_percent_of_strongest": "<1", "kinetic_energy_and_motion": "K 62%, F 33%"}, {"frequency_cm-1": 123, "symmetry": "B2g", "area_percent_of_strongest": "<1", "kinetic_energy_and_motion": "F 92%; shifts BF₄ groups"}, {"frequency_cm-1": 129, "symmetry": "B1g", "area_percent_of_strongest": "<1", "kinetic_energy_and_motion": "K 57%, F 42%"}, {"frequency_cm-1": 145, "symmetry": "B2g", "area_percent_of_strongest": "<1", "kinetic_energy_and_motion": "K 67%, F 30%"}, {"frequency_cm-1": 158, "symmetry": "Ag", "area_percent_of_strongest": "<1", "kinetic_energy_and_motion": "K 54%, F 42%"}, {"frequency_cm-1": 167, "symmetry": "B2g", "area_percent_of_strongest": "<1", "kinetic_energy_and_motion": "K 99%"}, {"frequency_cm-1": 354, "symmetry": "B2g", "area_percent_of_strongest": 2, "kinetic_energy_and_motion": "F 100%; bends BF₄ groups"}, {"frequency_cm-1": 355, "symmetry": "Ag", "area_percent_of_strongest": 15, "kinetic_energy_and_motion": "F 100%; bends BF₄ groups"}, {"frequency_cm-1": 357, "symmetry": "B1g", "area_percent_of_strongest": 17, "kinetic_energy_and_motion": "F 100%; bends BF₄ groups"}, {"frequency_cm-1": 358, "symmetry": "B3g", "area_percent_of_strongest": "<1", "kinetic_energy_and_motion": "F 100%; bends BF₄ groups"}, {"frequency_cm-1": 521, "symmetry": "Ag", "area_percent_of_strongest": 4, "kinetic_energy_and_motion": "F 93%; bends BF₄ groups"}, {"frequency_cm-1": 522, "symmetry": "B2g", "area_percent_of_strongest": "<1", "kinetic_energy_and_motion": "F 93%; bends BF₄ groups"}, {"frequency_cm-1": 523, "symmetry": "B3g", "area_percent_of_strongest": 6, "kinetic_energy_and_motion": "F 93%; bends BF₄ groups"}, {"frequency_cm-1": 523, "symmetry": "B1g", "area_percent_of_strongest": "<1", "kinetic_energy_and_motion": "F 93%; bends BF₄ groups"}, {"frequency_cm-1": 529, "symmetry": "Ag", "area_percent_of_strongest": 3, "kinetic_energy_and_motion": "F 92%; bends BF₄ groups"}, {"frequency_cm-1": 532, "symmetry": "B2g", "area_percent_of_strongest": 8, "kinetic_energy_and_motion": "F 93%; bends BF₄ groups"}, {"frequency_cm-1": 771, "symmetry": "B2g", "area_percent_of_strongest": "<1", "kinetic_energy_and_motion": "F 100%; stretches B–F symmetrically"}, {"frequency_cm-1": 772, "symmetry": "Ag", "area_percent_of_strongest": 100, "kinetic_energy_and_motion": "F 100%; stretches B–F symmetrically"}, {"frequency_cm-1": 1038, "symmetry": "B3g", "area_percent_of_strongest": 2, "kinetic_energy_and_motion": "B 81%, F 19%; stretches B–F antisymmetrically"}, {"frequency_cm-1": 1041, "symmetry": "B1g", "area_percent_of_strongest": "<1", "kinetic_energy_and_motion": "B 81%, F 19%; stretches B–F antisymmetrically"}, {"frequency_cm-1": 1051, "symmetry": "Ag", "area_percent_of_strongest": "<1", "kinetic_energy_and_motion": "B 80%, F 20%; stretches B–F antisymmetrically"}, {"frequency_cm-1": 1078, "symmetry": "Ag", "area_percent_of_strongest": 2, "kinetic_energy_and_motion": "B 80%, F 20%; stretches B–F antisymmetrically"}, {"frequency_cm-1": 1097, "symmetry": "B2g", "area_percent_of_strongest": 3, "kinetic_energy_and_motion": "B 80%, F 20%; stretches B–F antisymmetrically"}, {"frequency_cm-1": 1117, "symmetry": "B2g", "area_percent_of_strongest": "<1", "kinetic_energy_and_motion": "B 80%, F 20%; stretches B–F antisymmetrically"}], "optical_modes_by_where_symmetry_allows_them": {"Raman": "11Ag + 7B1g + 11B2g + 7B3g", "infrared": "10B1u + 6B2u + 10B3u", "neither Raman nor infrared": "7Au"}, "mean_electronic_permittivity": 1.82}, "ground_state": {"method": "r²SCAN", "program": "our DFT code", "energy_above_hull_meV_per_atom": 0, "magnetic_order": "none"}, "notes_on_the_results": {"notes": ["Its lines under 50 cm⁻¹ aren't counted among the strongest, in the shares or in the efficiencies. They lie close to the laser's own line, and their areas go nearly as the inverse square of an unsure frequency. As calculated, and in percent of the strongest line above 50 cm⁻¹, the area is under 1 at 49 cm⁻¹.", "In the vibration at 772 cm⁻¹, with the largest move of an atom taken as 0.1 Å, the first-order changes of length include +0.10 Å for B–F (1.39 to 1.41 Å long) and −0.10 to −0.01 Å for K–F (2.72 to 3.00 Å long, and changing most at 2.72).", "For the three strongest lines above 50 cm⁻¹, the sites with at least 15% of the kinetic energy are: F3 (50%), F2 (25%) and F1 (25%) in the Ag line at 772 cm⁻¹; F3 (57%), F1 (22%) and F2 (22%) in the B1g line at 357 cm⁻¹; F3 (48%), F1 (27%) and F2 (25%) in the Ag line at 355 cm⁻¹. An element's sites are numbered in the structure's order.", "A separate calculation of its harmonic spectrum, by frozen waves, found no imaginary mode at its own wavevectors.", "The remaining notes are on the crystal's structure and ground state.", "Only estimates put some other structures of this formula higher, so one may still be lower. They rest partly on a stored DFT result in ABINIT's r²SCAN, shifted by a fit to the scale of our DFT code's r²SCAN, and partly on a structure that a learned potential relaxed, and DFT didn't."]}, "run_times": {"this_property": ["Our DFT code, r²SCAN DFPT Γ-point phonons, permittivity and Born charges with their ground state (24 atoms, 36 k-points, further k-points of its own for the field's response): 48 s on 16 vCPUs (AMD EPYC).", "Our DFT code, r²SCAN DFPT Raman tensors and χ⁽²⁾ with their ground state (24 atoms, 18 k-points, 36-point k-mesh for the density and further k-points of its own for the field's response): 39 s on 16 vCPUs (Intel Xeon).", "Together these used 23 vCPU-minutes."]}}